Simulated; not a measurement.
{"formula": "BiRhSe", "space_group": "P2_13", "property": "relaxed structure and formation energy", "method": {"name": "r²SCAN", "program": "dft", "known_error": "On compounds other than oxides and halides in our tests, it missed measured formation enthalpies by 0.06 eV per atom and volumes by 1.6% on average. Its competing phases and elements may have used one too. Put on one zero, their energies agreed within 0.13 meV per atom in nine of ten, but about one magnetic run in fifty ended in another state."}, "notes": ["A learned potential took the relaxation's first steps, and DFT finished it. No distortion of lower symmetry was looked for, except any that an order of spins or orbitals brings, so the crystal may be unstable against one.", "The values with spin–orbit coupling rest on a further run, with no atom moved. All the others leave it out. In our tests on four compounds of Pb, formation energies lay 0.12 eV per atom below measured enthalpies on average without the coupling, and 0.03 below with it.", "The hull is built from a list of measured and predicted phases of these elements, in the same method. Most of those were relaxed by a learned potential and then loosely by DFT, which in a few left the potential's cell as it was.", "In our tests the cohesive energies of 22 transition metals missed by 0.4 eV per atom on average, and a compound carries its elements' errors in proportion.", "Without spin–orbit coupling, which lowers free atoms of Tl, Pb, Bi and Po, the cohesive energy is too high.", "The formation energy is relative to rhombohedral Bi, fcc Rh and trigonal Se.", "Our list of phases has no other structure of this formula, so none was compared.", "Without spin–orbit coupling, the gap in r²SCAN of a compound of Pb, Bi or Po can be far wider than the real one, as it is in PbTe and Bi₂Te₃.", "With spin–orbit coupling a gap in r²SCAN is usually too narrow, so it needn't be nearer the real one than the gap without."], "caution": "Some of these results are doubtful; see the notes after them.", "structure": {"cell": {"a": 6.34}, "sites": [["Bi", "4a", 0.371, 0.371, 0.371], ["Rh", "4a", 0.0125, 0.0125, 0.0125], ["Se", "4a", 0.622, 0.622, 0.622]], "relaxed_in": "r²SCAN", "before_relaxation": {"source": "a calculated one from the Materials Project", "space_group": "P2_13", "cell": {"a": 6.343}, "sites": [["Bi", "4a", 0.3705, 0.3705, 0.3705], ["Rh", "4a", 0.0128, 0.0128, 0.0128], ["Se", "4a", 0.622, 0.622, 0.622]]}}, "values": {"formation_energy_eV_per_atom": -0.477, "energy_above_hull_meV_per_atom": 0, "cohesive_energy_eV_per_atom": 3.89, "band_gap_eV": 0.44, "gap_is_direct": false, "least_direct_gap_eV": 0.8, "density_g_per_cm3": 10.19, "volume_Å3_per_atom": 21.24, "magnetic_order": "none", "formation_energy_with_spin_orbit_eV_per_atom": -0.44, "band_gap_with_spin_orbit_eV": 0.32, "least_direct_gap_with_spin_orbit_eV": 0.72, "dimensions_of_bonding": 3, "is_polar": false, "nearest_neighbours_Å": {"Rh–Se": 2.56, "Bi–Rh": 2.7}, "neighbours": {"Bi": "3 Rh at 2.70 Å and 1 Se at 2.76 Å [6 more Se at 3.50 to 3.58 Å]", "Rh": "3 Se at 2.56 Å and 3 Bi at 2.70 Å", "Se": "3 Rh at 2.56 Å and 1 Bi at 2.76 Å"}, "shortest_distances_of_other_pairs_Å": {"Bi–Bi": 3.88}, "lowest_mixture_of_other_formulas": [{"formula": "Rh2Se3", "space_group": "Pbcn", "share_of_atoms": 0.463, "formation_energy_eV_per_atom": -0.512, "structure_is_from": "the Materials Project"}, {"formula": "RhBi2", "space_group": "P2_1/c", "share_of_atoms": 0.444, "formation_energy_eV_per_atom": -0.22, "structure_is_from": "the Materials Project"}, {"formula": "Bi2Se3", "space_group": "R-3m", "share_of_atoms": 0.093, "formation_energy_eV_per_atom": -0.431, "structure_is_from": "the Materials Project"}], "energy_above_that_mixture_meV_per_atom": -103}, "measured": ["Measured: density 10.47 g/cm³ (pyrite type, 298 K, ordered, X-ray density)."], "notes_on_the_results": {"notes": ["With a gap as narrow as this crystal's, r²SCAN can put the wrong valley lowest, as it does in Ge.", "Through its 3 Se, Rh shares corners with 6 Rh (Rh–Se–Rh 117°). That count leaves out Bi.", "The relaxed crystal is itself among the listed phases, one from the Materials Project, and the Materials Project or the COD lists a sample in its space group.", "No moments survive from a start with parallel spins.", "The band gap is indirect, from a point near k = (0.39, 0, 0.33) to a point near k = (0.46, 0.46, 0.46). The least direct gap lies at a point near k = (0.24, 0, 0). Here k is in the reciprocal axes of the conventional cell.", "Spin–orbit coupling changes the gap by at most a third, and on average narrows the direct gaps by under a third of the least one, so the bands are taken not to be inverted by it."]}, "run_times": {"relaxation_and_ground_state": ["r²SCAN single point, 4 runs (12 atoms): from 7 s (54 k-points) to 18 s (250 k-points) on 4 vCPUs (AMD EPYC), summing to 54 s.", "r²SCAN relaxation (12 atoms, 5×5×5 k-mesh, 4 steps): 14 s on 4 vCPUs (AMD EPYC).", "r²SCAN single point with band energies, 4 runs (12 atoms, 5×5×5 k-mesh): from 12 s (bands at 7 k-points) to 24 s (bands at 28 k-points) on 4 vCPUs (AMD EPYC), summing to 78 s.", "r²SCAN+SOC single point with band energies, 2 runs (12 atoms, 54 k-points): 14 s (with a search for the band edges over many further k-points) and 18 s (bands at 13 k-points) on 16 vCPUs (AMD EPYC).", "Together these used 18 vCPU-minutes."]}}